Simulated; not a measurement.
{"formula": "SrAg10In2", "space_group": "Fmmm", "property": "Bader charges", "method": {"name": "r²SCAN, with Bader's analysis of the density", "program": "our DFT code", "known_error": "In our tests on over 100 crystals, our DFT code's and VASP's mean charges of an element differed by 0.01 e in the median, and by about 0.3 e at most, in perchlorates, where our DFT code's match a calculation with all the electrons."}, "notes": ["Sites are numbered by element in the order of the structure's list, and are given only where an element's atoms differ by 0.05 e or more.", "A Bader charge is not an oxidation state: in a salt it's usually smaller, and in an alloy it also counts how the atoms share the space.", "Our own script averages the atoms' charges, and gives any maximum of the density on a bond between two like atoms of a non-metal or metalloid to those atoms.", "Electrons between the atoms, as in an electride, count as an atom's unless the density has a maximum there."], "structure": {"cell": {"a": 5.616, "b": 13.329, "c": 14.004}, "sites": [["Sr", "4a", 0, 0, 0], ["Ag", "8e", 0.25, 0.25, 0], ["Ag", "16m", 0, 0.1105, 0.3923], ["Ag", "16m", 0, 0.1817, 0.1723], ["In", "8d", 0.25, 0, 0.25]], "relaxed_in": "r²SCAN", "starting_structure": "a calculated one from the Alexandria database"}, "values": {"mean_charges_e": {"Sr": 1.43, "Ag": -0.18, "In": 0.19}, "charges_of_unlike_sites_e": {"Ag1": -0.14, "Ag2": -0.25, "Ag3": -0.14}, "mean_basin_volumes_Å3": {"Sr": 19.7, "Ag": 20.2, "In": 20.1}}, "ground_state": {"method": "r²SCAN", "program": "our DFT code", "energy_above_hull_meV_per_atom": 62, "magnetic_order": "none"}, "run_times": {"this_property": ["Our DFT code, r²SCAN single point with Bader charges (13 atoms, 375 k-points): 11 s on 16 vCPUs (AMD EPYC)."]}}